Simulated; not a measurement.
{"series": "A free film of a compound in the phase polar orthorhombic (Pca2₁) with (011) faces, 8 layers of cations thick, at its crystal's own lattice, with 1 × (Cl⁻ added on the polarisation's positive face and H⁺ added on its negative one) in the cell", "what_changes": "the compound", "about": "These values are gathered from the members' own records, and the series may have further members that aren't given here. A pair of members is compared in the methods that have both. The methods disagree on it if two put it in opposite orders, each by more than any stated margin, and it's otherwise too close to tell if one is within that margin. Signs are counted likewise. A percentage is null where the mean size is within the margin. Agreement between methods doesn't show that they're right.", "quantities": [{"quantity": "the mean surface energy of its two faces, against free HCl at 0 K, in J/m²", "methods_and_checks": ["Single points, in VASP unless another code is named, on r²SCAN+rVV10 structures that the learned potential PET-MAD searched, at 0 K with static nuclei. One-shot HSE06 is HSE06's energy and levels on r²SCAN+rVV10's orbitals, without self-consistency. It hasn't been checked against measurements. A search with twice the effort, from another seed, found a lower form, by over 0.02 J/m², in 3 of 34 films with an ending or moved ions that keep their phase. The largest gain was 0.09 J/m², or 8% of their mean surface energy. The records give the forms so found, but a film with no such start may have missed as much."], "members": [{"member": "HfO2", "note": "The bare film that its change counts from is only metastable, 0.36 J/m² over one that has left the phase, in r²SCAN+rVV10.", "r²SCAN+rVV10": 1.386, "r²SCAN": 1.162, "PBEsol": 1.073, "LDA": 1.241, "one-shot HSE06": 1.047, "HSE06": 1.042}, {"member": "ZrO2", "note": "The bare film that its change counts from is only metastable, 0.37 J/m² over one that has left the phase, in r²SCAN+rVV10.", "r²SCAN+rVV10": 1.248, "r²SCAN": 1.043, "PBEsol": 0.974, "LDA": 1.141, "one-shot HSE06": 0.963, "HSE06": 0.961}, {"member": "Hf0.5Zr0.5O2", "note": "The bare film that its change counts from is only metastable, 0.35 J/m² over one that has left the phase, in r²SCAN+rVV10.", "r²SCAN+rVV10": 1.305, "r²SCAN": 1.092, "PBEsol": 1.012, "LDA": 1.178, "one-shot HSE06": 0.995, "HSE06": 0.992}], "agreement": {"margin": 0.02, "all methods": {"on_each_member's_sign": {"agree": 3, "disagree": 0}, "on_each_pair's_order": {"agree": 3, "disagree": 0}}, "r²SCAN against r²SCAN+rVV10": {"on_each_member's_sign": {"agree": 3, "disagree": 0}, "on_each_pair's_order": {"agree": 3, "disagree": 0}, "mean_difference": -0.214, "mean_absolute_difference_as_percent_of_the_mean_size": 16.3, "mean_absolute_difference_in_changes_between_members_as_percent_of_their_mean_size": 13.8}, "PBEsol against r²SCAN+rVV10": {"on_each_member's_sign": {"agree": 3, "disagree": 0}, "on_each_pair's_order": {"agree": 3, "disagree": 0}, "mean_difference": -0.293, "mean_absolute_difference_as_percent_of_the_mean_size": 22.3, "mean_absolute_difference_in_changes_between_members_as_percent_of_their_mean_size": 28.3}, "LDA against r²SCAN+rVV10": {"on_each_member's_sign": {"agree": 3, "disagree": 0}, "on_each_pair's_order": {"agree": 3, "disagree": 0}, "mean_difference": -0.126, "mean_absolute_difference_as_percent_of_the_mean_size": 9.6, "mean_absolute_difference_in_changes_between_members_as_percent_of_their_mean_size": 27.5}, "one-shot HSE06 against r²SCAN+rVV10": {"on_each_member's_sign": {"agree": 3, "disagree": 0}, "on_each_pair's_order": {"agree": 3, "disagree": 0}, "mean_difference": -0.311, "mean_absolute_difference_as_percent_of_the_mean_size": 23.7, "mean_absolute_difference_in_changes_between_members_as_percent_of_their_mean_size": 39.1}, "HSE06 against r²SCAN+rVV10": {"on_each_member's_sign": {"agree": 3, "disagree": 0}, "on_each_pair's_order": {"agree": 3, "disagree": 0}, "mean_difference": -0.315, "mean_absolute_difference_as_percent_of_the_mean_size": 24.0, "mean_absolute_difference_in_changes_between_members_as_percent_of_their_mean_size": 41.3}}}, {"quantity": "the film's energy over the compound's usual crystal, against free HCl at 0 K, in meV per cation", "methods_and_checks": ["Single points, in VASP unless another code is named, on r²SCAN+rVV10 structures that the learned potential PET-MAD searched, at 0 K with static nuclei. One-shot HSE06 is HSE06's energy and levels on r²SCAN+rVV10's orbitals, without self-consistency. It hasn't been checked against measurements. A search with twice the effort, from another seed, found a lower form, by over 0.02 J/m², in 3 of 34 films with an ending or moved ions that keep their phase. The largest gain was 0.09 J/m², or 8% of their mean surface energy. The records give the forms so found, but a film with no such start may have missed as much."], "members": [{"member": "HfO2", "note": "The bare film that its change counts from is only metastable, 0.36 J/m² over one that has left the phase, in r²SCAN+rVV10.", "r²SCAN+rVV10": 446.4, "r²SCAN": 398.5, "PBEsol": 370.9, "LDA": 408.2, "one-shot HSE06": 375.3, "HSE06": 374.4}, {"member": "ZrO2", "note": "The bare film that its change counts from is only metastable, 0.37 J/m² over one that has left the phase, in r²SCAN+rVV10.", "r²SCAN+rVV10": 403.1, "r²SCAN": 358.0, "PBEsol": 339.9, "LDA": 377.0, "one-shot HSE06": 346.6, "HSE06": 346.3}, {"member": "Hf0.5Zr0.5O2", "note": "The bare film that its change counts from is only metastable, 0.35 J/m² over one that has left the phase, in r²SCAN+rVV10.", "r²SCAN+rVV10": 420.3, "r²SCAN": 374.0, "PBEsol": 351.2, "LDA": 387.7, "one-shot HSE06": 356.9, "HSE06": 356.5}], "agreement": {"margin": 3.0, "all methods": {"on_each_member's_sign": {"agree": 3, "disagree": 0}, "on_each_pair's_order": {"agree": 3, "disagree": 0}}, "r²SCAN against r²SCAN+rVV10": {"on_each_member's_sign": {"agree": 3, "disagree": 0}, "on_each_pair's_order": {"agree": 3, "disagree": 0}, "mean_difference": -46.4, "mean_absolute_difference_as_percent_of_the_mean_size": 11.0, "mean_absolute_difference_in_changes_between_members_as_percent_of_their_mean_size": 6.5}, "PBEsol against r²SCAN+rVV10": {"on_each_member's_sign": {"agree": 3, "disagree": 0}, "on_each_pair's_order": {"agree": 3, "disagree": 0}, "mean_difference": -69.3, "mean_absolute_difference_as_percent_of_the_mean_size": 16.4, "mean_absolute_difference_in_changes_between_members_as_percent_of_their_mean_size": 28.4}, "LDA against r²SCAN+rVV10": {"on_each_member's_sign": {"agree": 3, "disagree": 0}, "on_each_pair's_order": {"agree": 3, "disagree": 0}, "mean_difference": -32.3, "mean_absolute_difference_as_percent_of_the_mean_size": 7.6, "mean_absolute_difference_in_changes_between_members_as_percent_of_their_mean_size": 27.9}, "one-shot HSE06 against r²SCAN+rVV10": {"on_each_member's_sign": {"agree": 3, "disagree": 0}, "on_each_pair's_order": {"agree": 3, "disagree": 0}, "mean_difference": -63.7, "mean_absolute_difference_as_percent_of_the_mean_size": 15.0, "mean_absolute_difference_in_changes_between_members_as_percent_of_their_mean_size": 33.7}, "HSE06 against r²SCAN+rVV10": {"on_each_member's_sign": {"agree": 3, "disagree": 0}, "on_each_pair's_order": {"agree": 3, "disagree": 0}, "mean_difference": -64.2, "mean_absolute_difference_as_percent_of_the_mean_size": 15.2, "mean_absolute_difference_in_changes_between_members_as_percent_of_their_mean_size": 35.1}}}, {"quantity": "the film's gap, in eV", "methods_and_checks": ["Single points, in VASP unless another code is named, on r²SCAN+rVV10 structures that the learned potential PET-MAD searched, at 0 K with static nuclei. One-shot HSE06 is HSE06's energy and levels on r²SCAN+rVV10's orbitals, without self-consistency. The crystals' ionisation energies in HSE06, one-shot or self-consistent, against 9 from photoemission on oxides and GaN: 7% off on average (our mark is 10%), and 3 are too large in size; the changes between them are 71% off (mark 50%), and 24 of 27 go the right way. This missed our marks. A search with twice the effort, from another seed, found a lower form, by over 0.02 J/m², in 3 of 34 films with an ending or moved ions that keep their phase. The largest gain was 0.09 J/m², or 8% of their mean surface energy. The records give the forms so found, but a film with no such start may have missed as much. With hydrogen on the faces, the levels depend on which of several nearly tied arrangements is lowest. In 33 of our first 94 watered films with several forms, those within 0.1 eV of each other differed by over 0.5 eV in the vacuum's step, and by up to 1.9 eV, or 30% of an ionisation energy. One-shot gaps are wider than self-consistent ones by 10% in TiO2, 32% in CeO2, and within 5% of them in our other compounds that had both."], "members": [{"member": "HfO2", "note": "The bare film that its change counts from is only metastable, 0.36 J/m² over one that has left the phase, in r²SCAN+rVV10.", "r²SCAN+rVV10": 4.09, "one-shot HSE06": 5.14, "HSE06": 4.87}, {"member": "ZrO2", "note": "The bare film that its change counts from is only metastable, 0.37 J/m² over one that has left the phase, in r²SCAN+rVV10.", "r²SCAN+rVV10": 3.82, "one-shot HSE06": 4.96, "HSE06": 4.71}, {"member": "Hf0.5Zr0.5O2", "note": "The bare film that its change counts from is only metastable, 0.35 J/m² over one that has left the phase, in r²SCAN+rVV10.", "r²SCAN+rVV10": 3.94, "one-shot HSE06": 5.07, "HSE06": 4.82}], "agreement": {"margin": 0.05, "all methods": {"on_each_member's_sign": {"agree": 3, "disagree": 0}, "on_each_pair's_order": {"agree": 2, "disagree": 0, "too_close_to_tell": 1}}, "one-shot HSE06 against r²SCAN+rVV10": {"on_each_member's_sign": {"agree": 3, "disagree": 0}, "on_each_pair's_order": {"agree": 3, "disagree": 0}, "mean_difference": 1.11, "mean_absolute_difference_as_percent_of_the_mean_size": 28.0, "mean_absolute_difference_in_changes_between_members_as_percent_of_their_mean_size": 33.3}, "HSE06 against r²SCAN+rVV10": {"on_each_member's_sign": {"agree": 3, "disagree": 0}, "on_each_pair's_order": {"agree": 2, "disagree": 0, "too_close_to_tell": 1}, "mean_difference": 0.85, "mean_absolute_difference_as_percent_of_the_mean_size": 21.5, "mean_absolute_difference_in_changes_between_members_as_percent_of_their_mean_size": 40.7}}}, {"quantity": "the crystal's ionisation energy through the film's faces, as their mean, in eV", "methods_and_checks": ["Single points, in VASP unless another code is named, on r²SCAN+rVV10 structures that the learned potential PET-MAD searched, at 0 K with static nuclei. One-shot HSE06 is HSE06's energy and levels on r²SCAN+rVV10's orbitals, without self-consistency. The crystals' ionisation energies in HSE06, one-shot or self-consistent, against 9 from photoemission on oxides and GaN: 7% off on average (our mark is 10%), and 3 are too large in size; the changes between them are 71% off (mark 50%), and 24 of 27 go the right way. This missed our marks. A search with twice the effort, from another seed, found a lower form, by over 0.02 J/m², in 3 of 34 films with an ending or moved ions that keep their phase. The largest gain was 0.09 J/m², or 8% of their mean surface energy. The records give the forms so found, but a film with no such start may have missed as much. With hydrogen on the faces, the levels depend on which of several nearly tied arrangements is lowest. In 33 of our first 94 watered films with several forms, those within 0.1 eV of each other differed by over 0.5 eV in the vacuum's step, and by up to 1.9 eV, or 30% of an ionisation energy. One-shot gaps are wider than self-consistent ones by 10% in TiO2, 32% in CeO2, and within 5% of them in our other compounds that had both."], "members": [{"member": "HfO2", "note": "The bare film that its change counts from is only metastable, 0.36 J/m² over one that has left the phase, in r²SCAN+rVV10.", "r²SCAN+rVV10": 7.54, "one-shot HSE06": 8.29, "HSE06": 8.28}, {"member": "ZrO2", "note": "The bare film that its change counts from is only metastable, 0.37 J/m² over one that has left the phase, in r²SCAN+rVV10.", "r²SCAN+rVV10": 7.43, "one-shot HSE06": 8.17, "HSE06": 8.16}, {"member": "Hf0.5Zr0.5O2", "note": "The bare film that its change counts from is only metastable, 0.35 J/m² over one that has left the phase, in r²SCAN+rVV10.", "r²SCAN+rVV10": 7.47, "one-shot HSE06": 8.22, "HSE06": 8.21}], "agreement": {"margin": 0.05, "all methods": {"on_each_member's_sign": {"agree": 3, "disagree": 0}, "on_each_pair's_order": {"agree": 2, "disagree": 0, "too_close_to_tell": 1}}, "one-shot HSE06 against r²SCAN+rVV10": {"on_each_member's_sign": {"agree": 3, "disagree": 0}, "on_each_pair's_order": {"agree": 2, "disagree": 0, "too_close_to_tell": 1}, "mean_difference": 0.747, "mean_absolute_difference_as_percent_of_the_mean_size": 10.0, "mean_absolute_difference_in_changes_between_members_as_percent_of_their_mean_size": 9.1}, "HSE06 against r²SCAN+rVV10": {"on_each_member's_sign": {"agree": 3, "disagree": 0}, "on_each_pair's_order": {"agree": 2, "disagree": 0, "too_close_to_tell": 1}, "mean_difference": 0.737, "mean_absolute_difference_as_percent_of_the_mean_size": 9.8, "mean_absolute_difference_in_changes_between_members_as_percent_of_their_mean_size": 9.1}}}, {"quantity": "the energy of the change from the bare film, against free HCl at 0 K, in eV for each pair of charges", "methods_and_checks": ["Single points, in VASP unless another code is named, on r²SCAN+rVV10 structures that the learned potential PET-MAD searched, at 0 K with static nuclei. One-shot HSE06 is HSE06's energy and levels on r²SCAN+rVV10's orbitals, without self-consistency. It hasn't been checked against measurements. A search with twice the effort, from another seed, found a lower form, by over 0.02 J/m², in 3 of 34 films with an ending or moved ions that keep their phase. The largest gain was 0.09 J/m², or 8% of their mean surface energy. The records give the forms so found, but a film with no such start may have missed as much."], "members": [{"member": "HfO2", "note": "The bare film that its change counts from is only metastable, 0.36 J/m² over one that has left the phase, in r²SCAN+rVV10.", "r²SCAN+rVV10": -3.569, "r²SCAN": -3.365, "PBEsol": -3.153, "LDA": -3.423, "one-shot HSE06": -3.169, "HSE06": -3.158}, {"member": "ZrO2", "note": "The bare film that its change counts from is only metastable, 0.37 J/m² over one that has left the phase, in r²SCAN+rVV10.", "r²SCAN+rVV10": -3.255, "r²SCAN": -3.054, "PBEsol": -2.828, "LDA": -3.119, "one-shot HSE06": -2.855, "HSE06": -2.854}, {"member": "Hf0.5Zr0.5O2", "note": "The bare film that its change counts from is only metastable, 0.35 J/m² over one that has left the phase, in r²SCAN+rVV10.", "r²SCAN+rVV10": -3.414, "r²SCAN": -3.207, "PBEsol": -2.995, "LDA": -3.277, "one-shot HSE06": -2.999, "HSE06": -2.992}], "agreement": {"margin": 0.03, "all methods": {"on_each_member's_sign": {"agree": 3, "disagree": 0}, "on_each_pair's_order": {"agree": 3, "disagree": 0}}, "r²SCAN against r²SCAN+rVV10": {"on_each_member's_sign": {"agree": 3, "disagree": 0}, "on_each_pair's_order": {"agree": 3, "disagree": 0}, "mean_difference": 0.204, "mean_absolute_difference_as_percent_of_the_mean_size": 6.0, "mean_absolute_difference_in_changes_between_members_as_percent_of_their_mean_size": 1.9}, "PBEsol against r²SCAN+rVV10": {"on_each_member's_sign": {"agree": 3, "disagree": 0}, "on_each_pair's_order": {"agree": 3, "disagree": 0}, "mean_difference": 0.421, "mean_absolute_difference_as_percent_of_the_mean_size": 12.3, "mean_absolute_difference_in_changes_between_members_as_percent_of_their_mean_size": 3.5}, "LDA against r²SCAN+rVV10": {"on_each_member's_sign": {"agree": 3, "disagree": 0}, "on_each_pair's_order": {"agree": 3, "disagree": 0}, "mean_difference": 0.14, "mean_absolute_difference_as_percent_of_the_mean_size": 4.1, "mean_absolute_difference_in_changes_between_members_as_percent_of_their_mean_size": 3.2}, "one-shot HSE06 against r²SCAN+rVV10": {"on_each_member's_sign": {"agree": 3, "disagree": 0}, "on_each_pair's_order": {"agree": 3, "disagree": 0}, "mean_difference": 0.405, "mean_absolute_difference_as_percent_of_the_mean_size": 11.9, "mean_absolute_difference_in_changes_between_members_as_percent_of_their_mean_size": 4.8}, "HSE06 against r²SCAN+rVV10": {"on_each_member's_sign": {"agree": 3, "disagree": 0}, "on_each_pair's_order": {"agree": 3, "disagree": 0}, "mean_difference": 0.411, "mean_absolute_difference_as_percent_of_the_mean_size": 12.1, "mean_absolute_difference_in_changes_between_members_as_percent_of_their_mean_size": 6.7}}}, {"quantity": "the mean surface stress, in N/m", "methods_and_checks": ["Single points, in VASP unless another code is named, on r²SCAN+rVV10 structures that the learned potential PET-MAD searched, at 0 K with static nuclei. One-shot HSE06 is HSE06's energy and levels on r²SCAN+rVV10's orbitals, without self-consistency. It hasn't been checked against measurements. A search with twice the effort, from another seed, found a lower form, by over 0.02 J/m², in 3 of 34 films with an ending or moved ions that keep their phase. The largest gain was 0.09 J/m², or 8% of their mean surface energy. The records give the forms so found, but a film with no such start may have missed as much."], "members": [{"member": "HfO2", "note": "The bare film that its change counts from is only metastable, 0.36 J/m² over one that has left the phase, in r²SCAN+rVV10.", "r²SCAN+rVV10": 1.93}, {"member": "ZrO2", "note": "The bare film that its change counts from is only metastable, 0.37 J/m² over one that has left the phase, in r²SCAN+rVV10.", "r²SCAN+rVV10": 1.8}, {"member": "Hf0.5Zr0.5O2", "note": "The bare film that its change counts from is only metastable, 0.35 J/m² over one that has left the phase, in r²SCAN+rVV10.", "r²SCAN+rVV10": 1.78}]}, {"quantity": "the vacuum's level beside the polarisation's negative face, over that beside its positive one, in eV", "methods_and_checks": ["Single points, in VASP unless another code is named, on r²SCAN+rVV10 structures that the learned potential PET-MAD searched, at 0 K with static nuclei. One-shot HSE06 is HSE06's energy and levels on r²SCAN+rVV10's orbitals, without self-consistency. It hasn't been checked against measurements. A search with twice the effort, from another seed, found a lower form, by over 0.02 J/m², in 3 of 34 films with an ending or moved ions that keep their phase. The largest gain was 0.09 J/m², or 8% of their mean surface energy. The records give the forms so found, but a film with no such start may have missed as much. With hydrogen on the faces, the levels depend on which of several nearly tied arrangements is lowest. In 33 of our first 94 watered films with several forms, those within 0.1 eV of each other differed by over 0.5 eV in the vacuum's step, and by up to 1.9 eV, or 30% of an ionisation energy."], "members": [{"member": "HfO2", "note": "The bare film that its change counts from is only metastable, 0.36 J/m² over one that has left the phase, in r²SCAN+rVV10.", "r²SCAN+rVV10": -2.72, "r²SCAN": -2.74, "PBEsol": -2.54, "LDA": -2.47}, {"member": "ZrO2", "note": "The bare film that its change counts from is only metastable, 0.37 J/m² over one that has left the phase, in r²SCAN+rVV10.", "r²SCAN+rVV10": -2.62, "r²SCAN": -2.64, "PBEsol": -2.45, "LDA": -2.4}, {"member": "Hf0.5Zr0.5O2", "note": "The bare film that its change counts from is only metastable, 0.35 J/m² over one that has left the phase, in r²SCAN+rVV10.", "r²SCAN+rVV10": -2.65, "r²SCAN": -2.67, "PBEsol": -2.49, "LDA": -2.42}], "agreement": {"margin": 0.05, "all methods": {"on_each_member's_sign": {"agree": 3, "disagree": 0}, "on_each_pair's_order": {"agree": 1, "disagree": 0, "too_close_to_tell": 2}}, "r²SCAN against r²SCAN+rVV10": {"on_each_member's_sign": {"agree": 3, "disagree": 0}, "on_each_pair's_order": {"agree": 2, "disagree": 0, "too_close_to_tell": 1}, "mean_difference": -0.02, "mean_absolute_difference_as_percent_of_the_mean_size": 0.8, "mean_absolute_difference_in_changes_between_members_as_percent_of_their_mean_size": 0.0}, "PBEsol against r²SCAN+rVV10": {"on_each_member's_sign": {"agree": 3, "disagree": 0}, "on_each_pair's_order": {"agree": 1, "disagree": 0, "too_close_to_tell": 2}, "mean_difference": 0.17, "mean_absolute_difference_as_percent_of_the_mean_size": 6.4, "mean_absolute_difference_in_changes_between_members_as_percent_of_their_mean_size": 20.0}, "LDA against r²SCAN+rVV10": {"on_each_member's_sign": {"agree": 3, "disagree": 0}, "on_each_pair's_order": {"agree": 1, "disagree": 0, "too_close_to_tell": 2}, "mean_difference": 0.233, "mean_absolute_difference_as_percent_of_the_mean_size": 8.8, "mean_absolute_difference_in_changes_between_members_as_percent_of_their_mean_size": 30.0}}}, {"quantity": "the polar shift in the film's middle, as a percentage of the crystal's", "methods_and_checks": ["Single points, in VASP unless another code is named, on r²SCAN+rVV10 structures that the learned potential PET-MAD searched, at 0 K with static nuclei. One-shot HSE06 is HSE06's energy and levels on r²SCAN+rVV10's orbitals, without self-consistency. It hasn't been checked against measurements. A search with twice the effort, from another seed, found a lower form, by over 0.02 J/m², in 3 of 34 films with an ending or moved ions that keep their phase. The largest gain was 0.09 J/m², or 8% of their mean surface energy. The records give the forms so found, but a film with no such start may have missed as much. With hydrogen on the faces, the levels depend on which of several nearly tied arrangements is lowest. In 33 of our first 94 watered films with several forms, those within 0.1 eV of each other differed by over 0.5 eV in the vacuum's step, and by up to 1.9 eV, or 30% of an ionisation energy."], "members": [{"member": "HfO2", "note": "The bare film that its change counts from is only metastable, 0.36 J/m² over one that has left the phase, in r²SCAN+rVV10.", "r²SCAN+rVV10": 106.0}, {"member": "ZrO2", "note": "The bare film that its change counts from is only metastable, 0.37 J/m² over one that has left the phase, in r²SCAN+rVV10.", "r²SCAN+rVV10": 106.0}, {"member": "Hf0.5Zr0.5O2", "note": "The bare film that its change counts from is only metastable, 0.35 J/m² over one that has left the phase, in r²SCAN+rVV10.", "r²SCAN+rVV10": 105.0}]}]}